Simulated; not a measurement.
{"formula": "ThCo2Sn2", "space_group": "P4/nmm", "property": "magnetic ground state among collinear orders", "method": {"name": "r²SCAN", "program": "dft", "known_error": "On metals of V to Ni other than oxides and halides in our tests, it told rightly whether a magnet has a net moment or is an antiferromagnet in 82 of 96, made strong magnets' net moments 14% too large on average, and gave moments to 13 of 22 that have no magnetic order. Its competing phases and elements may have used one too. Put on one zero, their energies agreed within 0.13 meV per atom in nine of ten, but about one magnetic run in fifty ended in another state."}, "notes": ["The moments are spins alone, and a site's is that within a sphere whose radius is about 0.4 of its atom's shortest bond.", "A label such as Co1 counts that element's sites, in the structure's order.", "The values with spin–orbit coupling rest on a further run, with no atom moved and the spins started along c. All the others leave it out.", "r²SCAN puts the magnetic metals Cr, Fe and Co too low in energy beside many of their compounds, so one that has been made can seem unstable, most of all where that element is among its competing phases.", "r²SCAN can give a metal moments that are too large, or that the real one lacks, and can choose the wrong order."], "caution": "Some of these results are doubtful; see the notes after them.", "values": {"magnetic_order": "antiferromagnetic", "kind_of_order_is_decided_in_this_method": true, "net_moment_μB_per_formula_unit": 0.0, "site_moments_μB": {"Co1": [1.35, -1.35], "Co2": [1.17, -1.17]}, "with_spin_orbit": {"sizes_of_spin_moments_μB": {"Co": {"from": 1.16, "to": 1.34}}}, "without_it_on_the_same_k_points": {"sizes_of_spin_moments_μB": {"Co": {"from": 1.17, "to": 1.34}}}, "list_of_orders": [{"order": "the ground state's order (spins opposed in half of the Co1–Co1 pairs at 3.13 Å, half of the Co2–Co2 pairs at 4.11 Å and half of the Co1–Co2 pairs at 4.36 Å)", "energy_meV_per_magnetic_atom": -51}, {"order": "spins opposed in half of the Co1–Co1 pairs at 3.13 Å, half of the Co2–Co2 pairs at 4.11 Å and 3/4 of the Co1–Co2 pairs at 4.36 Å", "energy_meV_per_magnetic_atom": -9.6}, {"order": "spins opposed in none of the Co1–Co1 pairs at 3.13 Å, all of the Co2–Co2 pairs at 4.11 Å and all of the Co1–Co2 pairs at 4.36 Å (0.7 to 1.1 μB on Co)", "energy_meV_per_magnetic_atom": -4.0}, {"order": "spins opposed in none of the Co1–Co1 pairs at 3.13 Å, none of the Co2–Co2 pairs at 4.11 Å and all of the Co1–Co2 pairs at 4.36 Å (0.6 to 1.2 μB on Co)", "energy_meV_per_magnetic_atom": 0}, {"order": "spins opposed in all of the Co1–Co1 pairs at 3.13 Å (1.4 μB on only half of the Co)", "energy_meV_per_magnetic_atom": 6.0}]}, "structure": {"origin_choice": 2, "cell": {"a": 4.42, "c": 10.199}, "sites": [["Th", "2c", 0.25, 0.25, 0.237], ["Co", "2a", 0.75, 0.25, 0], ["Co", "2c", 0.25, 0.25, 0.6311], ["Sn", "2b", 0.75, 0.25, 0.5], ["Sn", "2c", 0.25, 0.25, 0.8744]], "relaxed_in": "r²SCAN", "starting_structure": "a calculated one from the Materials Project"}, "ground_state": {"method": "r²SCAN", "program": "dft", "energy_above_hull_meV_per_atom": 89}, "notes_on_the_results": {"notes": ["By their coarse meshes of k-points, the list's energies can be several meV off.", "Learned potentials relaxed some other structures of this formula and put them higher, and DFT didn't calculate them, so one may still be lower.", "Spins are opposed in half of the Co1–Co1 pairs at 3.13 Å and in half of the Co2–Co2 pairs at 4.11 Å.", "This is the lowest state found from 20 collinear starts. The list's distances and energies, per Co, are from rougher runs with fewer k-points, on one structure close to the final one. With the two compared states relaxed and with the full k-points, this state lies 29 meV per Co below the state that parallel spins led to. Some spins of a parallel start turned over by themselves, so there is no relaxed parallel state to compare with. The list leaves out further states, from +4.9 up.", "In its magnetic order, a distortion strains the crystal by up to 0.6% and shifts atoms by up to 0.05 Å, which is averaged out in the structure that is given."]}}